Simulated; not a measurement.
{"series": "one dangling bond's passivants (at H124, a dangling bond on Si, backed by three Si (a centre of the Pb family)) in a stack of SiO₂ on Si(110), by the passivant", "what_changes": "the passivant", "about": "These values are gathered from the members' own records, and the series may have further members that aren't given here. A pair of members is compared in the methods that have both. The methods disagree on it if two put it in opposite orders, each by more than any stated margin, and it's otherwise too close to tell if one is within that margin. Signs are counted likewise. A percentage is null where the mean size is within the margin. Agreement between methods doesn't show that they're right.", "quantities": [{"quantity": "the binding energy against the free atoms or radicals, in eV, with the Fermi level at mid-gap in Si", "methods_and_checks": ["Plane-wave PAW DFT, with waves that fade out about a cutoff of 510 eV and end at 561, the one k-point (¼, ¼, ¼) and 0.01 eV of Gaussian smearing. The meta-GGA r²SCAN and the screened hybrid HSE06 each relaxed all the atoms, at a fixed lattice. The learned potential PET-MAD proposed the forms. Each defect is in its lowest held charge, and a group such as OH is whole unless a note says otherwise. A layer's band edges are calculated apart, in the same functional on a k-mesh, and lined up by the potential at its inner atoms. They are the bulk material's, and lack a thin layer's confinement, though a monolayer's are those of the lone sheet. A crystal's have r²SCAN's shift from spin–orbit coupling, which nothing else has, and a glass's lie in the tails of its bands. Against 10 measured activation energies of H₂'s reaction with dangling bonds and of the H's loss, with zero-point terms, HSE06 was 0.35 eV off on average (16% of their size). That missed our marks, but beat predicting no change between like cases. The others' mean misses were: HISS 0.36 eV (17%), r²SCAN 0.39 eV (18%). At the Si and Ge of a channel, its barriers counted from H₂ in the gas were on average 0.33 eV too low (21%), and its energies to free an H atom 0.48 eV too high (18%). Some of the measured barriers count from H₂ dissolved in the oxide, which could move that first error by 0.1 eV (6%) either way. Those are all in Si, SiGe, SiC or SiO₂, and no other material's, passivant's or step's energy was checked. r²SCAN's anharmonic X–H stretches were on average 2.6% from 12 measured ones, some of them on free surfaces. That failed our check, as it did no better between like cases than predicting no change. Against 10 measured levels of dangling bonds at Si and SiC under SiO₂, HSE06 was 0.58 eV off on average (28% of the gap). That failed our check, as it did no better between like cases than predicting no change. On Si its +1/0 levels were on average 0.31 eV too low (28%), and its 0/−1 levels 0.13 eV too high (12%). On SiC those of a C adatom over a second-layer C, which may not be the measured centre, were 2.01 eV too high (62%). Against 46 measured levels of main-group defects in bulk crystals, placed in the middle of such stacks' channels, HSE06 gave a value for 43, and was 0.13 eV off on average (7% of the gap). That missed our marks, but beat predicting no change between like cases. Against 24 measured levels of transition metals placed likewise, HSE06 was 0.18 eV off on average (13% of the gap). That passed our check. Against 9 measured levels in insulators, which are less surely assigned, HSE06 gave a value for 7, and was 0.54 eV off on average (8% of the insulator's calculated gap), mostly too low. That missed our marks, but beat predicting no change between like cases. Against 36 measured valence offsets at insulators, HSE06 was 0.73 eV off on average (36% of their size), mostly too low. That missed our marks, but beat predicting no change between like cases. HSE06's isotropic hyperfine couplings were a median of 22% from 9 measured ones. That missed our marks, but beat predicting no change between like cases. For SiO₂ on Si(110), the HSE06 barrier for holes from Si into amorphous SiO₂, as a mean over its interfaces, is 0.91 eV (20%) under the median of 4 laboratories' measurements. For SiO₂ on Si(110), the HSE06 barrier for electrons from the valence edge of Si into amorphous SiO₂, as a mean over its interfaces, is 0.33 eV (8%) under the median of 2 laboratories' measurements."], "members": [{"member": "Cl", "note": "The stack was built round an H atom at this site, so a larger passivant may have less room than one that was there as the insulator grew.", "HSE06": 2.91, "HISS": 3.0, "r²SCAN": 3.05}, {"member": "F", "note": "The stack was built round an H atom at this site, so a larger passivant may have less room than one that was there as the insulator grew.", "HSE06": 5.35, "HISS": 5.46, "r²SCAN": 5.52}, {"member": "H", "HSE06": 3.36, "HISS": 3.42, "r²SCAN": 3.37}, {"member": "OH", "note": "The stack was built round an H atom at this site, so a larger passivant may have less room than one that was there as the insulator grew.", "HSE06": 4.28, "HISS": 4.39, "r²SCAN": 4.4}], "agreement": {"margin": 0.05, "all methods": {"on_each_member's_sign": {"agree": 4, "disagree": 0}, "on_each_pair's_order": {"agree": 6, "disagree": 0}}, "HISS against HSE06": {"on_each_member's_sign": {"agree": 4, "disagree": 0}, "on_each_pair's_order": {"agree": 6, "disagree": 0}, "mean_difference": 0.0925, "mean_absolute_difference_as_percent_of_the_mean_size": 2.3, "mean_absolute_difference_in_changes_between_members_as_percent_of_their_mean_size": 2.1}, "r²SCAN against HSE06": {"on_each_member's_sign": {"agree": 4, "disagree": 0}, "on_each_pair's_order": {"agree": 6, "disagree": 0}, "mean_difference": 0.11, "mean_absolute_difference_as_percent_of_the_mean_size": 2.8, "mean_absolute_difference_in_changes_between_members_as_percent_of_their_mean_size": 6.1}}}, {"quantity": "the energy that passivation takes up, in eV, with atoms exchanged with their elements and the Fermi level at mid-gap in Si", "methods_and_checks": ["Plane-wave PAW DFT, with waves that fade out about a cutoff of 510 eV and end at 561, the one k-point (¼, ¼, ¼) and 0.01 eV of Gaussian smearing. The meta-GGA r²SCAN and the screened hybrid HSE06 each relaxed all the atoms, at a fixed lattice. The learned potential PET-MAD proposed the forms. Each defect is in its lowest held charge, and a group such as OH is whole unless a note says otherwise. A layer's band edges are calculated apart, in the same functional on a k-mesh, and lined up by the potential at its inner atoms. They are the bulk material's, and lack a thin layer's confinement, though a monolayer's are those of the lone sheet. A crystal's have r²SCAN's shift from spin–orbit coupling, which nothing else has, and a glass's lie in the tails of its bands. Against 10 measured activation energies of H₂'s reaction with dangling bonds and of the H's loss, with zero-point terms, HSE06 was 0.35 eV off on average (16% of their size). That missed our marks, but beat predicting no change between like cases. The others' mean misses were: HISS 0.36 eV (17%), r²SCAN 0.39 eV (18%). At the Si and Ge of a channel, its barriers counted from H₂ in the gas were on average 0.33 eV too low (21%), and its energies to free an H atom 0.48 eV too high (18%). Some of the measured barriers count from H₂ dissolved in the oxide, which could move that first error by 0.1 eV (6%) either way. Those are all in Si, SiGe, SiC or SiO₂, and no other material's, passivant's or step's energy was checked. r²SCAN's anharmonic X–H stretches were on average 2.6% from 12 measured ones, some of them on free surfaces. That failed our check, as it did no better between like cases than predicting no change. Against 10 measured levels of dangling bonds at Si and SiC under SiO₂, HSE06 was 0.58 eV off on average (28% of the gap). That failed our check, as it did no better between like cases than predicting no change. On Si its +1/0 levels were on average 0.31 eV too low (28%), and its 0/−1 levels 0.13 eV too high (12%). On SiC those of a C adatom over a second-layer C, which may not be the measured centre, were 2.01 eV too high (62%). Against 46 measured levels of main-group defects in bulk crystals, placed in the middle of such stacks' channels, HSE06 gave a value for 43, and was 0.13 eV off on average (7% of the gap). That missed our marks, but beat predicting no change between like cases. Against 24 measured levels of transition metals placed likewise, HSE06 was 0.18 eV off on average (13% of the gap). That passed our check. Against 9 measured levels in insulators, which are less surely assigned, HSE06 gave a value for 7, and was 0.54 eV off on average (8% of the insulator's calculated gap), mostly too low. That missed our marks, but beat predicting no change between like cases. Against 36 measured valence offsets at insulators, HSE06 was 0.73 eV off on average (36% of their size), mostly too low. That missed our marks, but beat predicting no change between like cases. HSE06's isotropic hyperfine couplings were a median of 22% from 9 measured ones. That missed our marks, but beat predicting no change between like cases. For SiO₂ on Si(110), the HSE06 barrier for holes from Si into amorphous SiO₂, as a mean over its interfaces, is 0.91 eV (20%) under the median of 4 laboratories' measurements. For SiO₂ on Si(110), the HSE06 barrier for electrons from the valence edge of Si into amorphous SiO₂, as a mean over its interfaces, is 0.33 eV (8%) under the median of 2 laboratories' measurements."], "members": [{"member": "Cl", "note": "The stack was built round an H atom at this site, so a larger passivant may have less room than one that was there as the insulator grew.", "HSE06": -1.6, "HISS": -1.79, "r²SCAN": -1.75}, {"member": "F", "note": "The stack was built round an H atom at this site, so a larger passivant may have less room than one that was there as the insulator grew.", "HSE06": -4.57, "HISS": -4.82, "r²SCAN": -4.66}, {"member": "H", "HSE06": -1.09, "HISS": -1.16, "r²SCAN": -1.04}, {"member": "N in place of the Si", "HSE06": -1.46, "HISS": -1.51, "r²SCAN": -1.49}, {"member": "OH", "note": "The stack was built round an H atom at this site, so a larger passivant may have less room than one that was there as the insulator grew.", "HSE06": -3.89, "HISS": -4.16, "r²SCAN": -3.95}, {"member": "P in place of the Si", "HSE06": -1.48, "HISS": -1.53, "r²SCAN": -1.42}], "agreement": {"margin": 0.05, "all methods": {"on_each_member's_sign": {"agree": 6, "disagree": 0}, "on_each_pair's_order": {"agree": 14, "disagree": 0, "too_close_to_tell": 1}}, "HISS against HSE06": {"on_each_member's_sign": {"agree": 6, "disagree": 0}, "on_each_pair's_order": {"agree": 14, "disagree": 0, "too_close_to_tell": 1}, "mean_difference": -0.147, "mean_absolute_difference_as_percent_of_the_mean_size": 6.2, "mean_absolute_difference_in_changes_between_members_as_percent_of_their_mean_size": 7.3}, "r²SCAN against HSE06": {"on_each_member's_sign": {"agree": 6, "disagree": 0}, "on_each_pair's_order": {"agree": 14, "disagree": 0, "too_close_to_tell": 1}, "mean_difference": -0.0367, "mean_absolute_difference_as_percent_of_the_mean_size": 3.1, "mean_absolute_difference_in_changes_between_members_as_percent_of_their_mean_size": 6.0}}}]}